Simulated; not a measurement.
{"formula": "Zr2Ti3Rh", "space_group": "R-3m", "property": "relaxed structure and formation energy", "method": {"name": "r²SCAN", "program": "dft", "known_error": "On alloys and other crystals with few anions or none in our tests, it missed measured formation enthalpies by 0.05 eV per atom and volumes by 1.5% on average. Its competing phases and elements may have used one too. Put on one zero, their energies agreed within 0.13 meV per atom in nine of ten, but about one magnetic run in fifty ended in another state."}, "notes": ["A learned potential took the relaxation's first steps, and DFT finished it. No distortion of lower symmetry was looked for, except any that an order of spins or orbitals brings, so the crystal may be unstable against one.", "The hull is built from a list of measured and predicted phases of these elements, in the same method. Most of those were relaxed by a learned potential and then loosely by DFT, which in a few left the potential's cell as it was.", "In our tests the cohesive energies of 22 transition metals missed by 0.4 eV per atom on average, and a compound carries its elements' errors in proportion.", "The states at the Fermi level are averaged over about 0.1 eV.", "The formation energy is relative to ω-Zr (lower in r²SCAN than its usual form), ω-Ti (lower in r²SCAN than its usual form) and fcc Rh.", "Our list of phases has no other structure of this formula, so none was compared."], "structure": {"cell": {"a": 5.623, "c": 12.04}, "sites": [["Zr", "6c", 0, 0, 0.3759], ["Ti", "9d", 0.5, 0, 0.5], ["Rh", "3a", 0, 0, 0]], "relaxed_in": "r²SCAN", "before_relaxation": {"source": "a guess, made by putting other elements into another crystal's structure, and relaxing or resizing it with learned potentials", "space_group": "R-3m", "cell": {"a": 5.679, "c": 12.038}, "sites": [["Zr", "6c", 0, 0, 0.3782], ["Ti", "9d", 0.5, 0, 0.5], ["Rh", "3a", 0, 0, 0]]}}, "values": {"formation_energy_eV_per_atom": -0.369, "energy_above_hull_meV_per_atom": 0, "cohesive_energy_eV_per_atom": 5.51, "band_gap_eV": 0.0, "states_at_fermi_level_per_eV_per_atom": 1.13, "unenhanced_sommerfeld_coefficient_mJ_per_K2_per_mol_of_atoms": 2.67, "density_g_per_cm3": 6.48, "volume_Å3_per_atom": 18.31, "magnetic_order": "none", "dimensions_of_bonding": 3, "is_polar": false, "nearest_neighbours_Å": {"Ti–Rh": 2.58, "Zr–Zr": 2.99}, "neighbours": {"Zr": "4 Zr (1 at 2.99 and 3 at 3.40 Å), 9 Ti (3 at 3.00 and 6 at 3.18 Å) and 3 Rh at 3.29 Å", "Ti": "2 Rh at 2.58 Å, 4 Ti at 2.81 Å and 6 Zr (2 at 3.00 and 4 at 3.18 Å) [icosahedron]", "Rh": "6 Ti at 2.58 Å and 6 Zr at 3.29 Å [distorted icosahedron]"}, "lowest_mixture_of_other_formulas": [{"formula": "ZrTiRh", "space_group": "Imma", "share_of_atoms": 0.5, "formation_energy_eV_per_atom": -0.668, "structure_is_from": "Alexandria"}, {"formula": "Ti", "share_of_atoms": 0.333}, {"formula": "Zr", "share_of_atoms": 0.167}], "energy_above_that_mixture_meV_per_atom": -35}, "notes_on_the_results": {"notes": ["The relaxed crystal is itself among the listed phases, one built by analogy with a form of Zr₂V₃Rh.", "No lower state came from starting with parallel or opposed spins."]}, "run_times": {"relaxation_and_ground_state": ["The learned potential PET-MAD, first guess at the structure, which DFT may not use (6 atoms): 13 s on 4 vCPUs (AMD EPYC).", "r²SCAN single point, 13 runs: from 9 s (6 atoms, 500 k-points, light settings) to 31 s (12 atoms, 242 k-points, spin-polarised, light settings) on 4 vCPUs (AMD EPYC), summing to 3.6 min.", "r²SCAN single point, 6 runs (spin-polarised, light settings): from 13 s (6 atoms, 500 k-points) to 38 s (12 atoms, 250 k-points) on 16 vCPUs (AMD EPYC), summing to 2.2 min.", "r²SCAN relaxation (6 atoms, 7×7×7 k-mesh, 5 steps): 16 s on 4 vCPUs (AMD EPYC).", "r²SCAN single point with band energies (6 atoms, 500 k-points, bands at 247 k-points): 17 s on 4 vCPUs (AMD EPYC).", "Together these used 53 vCPU-minutes."]}}